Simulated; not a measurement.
{"material": "amorphous Zr₆₁Si₂₉Y₁₀ oxide", "family": "amorphous high-κ oxides", "design": {"base": "Zr", "second": "Y", "second_percent": 10, "third": "Si", "third_percent": 29, "fourth": null, "fourth_percent": 0, "nitrogen": 0}, "nominal_atomic_percent": {"O": 66.1, "Si": 9.83, "Y": 3.39, "Zr": 20.68}, "method": "One cell of this glass, which learned potentials quenched from the melt and DFT then relaxed. One cell's values scatter about the glass's. Springs kept the hot anions from pairing. So fast a quench leaves more disorder than a real glass has, and the composition may really crystallise or unmix. VASP then calculated the cells in r²SCAN+rVV10 at one k-point, without spin. A cell counts as relaxed if no force is over 0.15 eV/Å. A learned potential proposes how the ions follow a strain or a field, and directions in which it slides are pinned. That can leave one cell's modulus a fifth too high. The moduli are Voigt's averages, an upper bound. Neighbours are counted within 1.32 times the cation's usual distance to its three nearest anions, and their means are over the cations. The mean bond length averages each kind of bond's median. The formation energy is from the elements' crystals and molecules, whose runs had their own cutoff and k-meshes, with no correction. The electrons' responses are plain r²SCAN's. The spectrum is of independent electrons on a finer mesh, with the empty bands raised by HSE06's shift. Tauc's line is fitted where α is 30,000 to 200,000 per cm, and no gap is given where it ends well below the cells' lowest transitions. The index is at 633 nm, from ε∞ in a finite field, with that spectrum's dispersion.", "check_against_measurements": {"summary": "Against measurements on dense films and bulk glasses of oxides and oxynitrides, this method's mean error, and its root-mean-square error in a change, were: density 1% low and 5% (45 cases); Young's modulus 18% low and 21% (29 cases); index 1% high and 3% (34 cases); dielectric constant κ 3% low and 37% (76 cases); Tauc gap 13% low and 23% (31 cases, and 1 with no value). Over amorphous materials of all sorts, they were 1% high and 2% for 50 bond lengths, and 1% high and 13% for 53 coordination numbers. No formation energy or thermal conductivity was compared.", "properties": {"density": {"bar": "met", "least_change_taken_as_resolved": "12%"}, "Young's modulus": {"bar": "missed, with an error in a change of 21% (23% among films), against a bar of 11% and 64% for predicting no change", "least_change_taken_as_resolved": "26%"}, "refractive index": {"bar": "missed, with an error in a change of 4.1% among films, against a bar of 3.5% and 19% for predicting no change", "least_change_taken_as_resolved": "7%"}, "dielectric constant κ": {"bar": "missed, with an error in a change of 37% (45% among films), against a bar of 15% and 90% for predicting no change", "least_change_taken_as_resolved": "57%"}, "Tauc gap": {"bar": "missed, with an error in a change of 23%, against a bar of 9% and 39% for predicting no change", "least_change_taken_as_resolved": "26%"}, "mean bond length": {"bar": "missed, with an error in a change of 2.7% among films, against a bar of 2% and 22% for predicting no change", "least_change_taken_as_resolved": "4%"}, "mean coordination number": {"bar": "missed, with an error in a change of 13% (15% among films), against a bar of 10% and 69% for predicting no change", "least_change_taken_as_resolved": "17%"}}}, "known_limit": "In the comparison with measurements, five of nine films with much La or Zr had a calculated κ of 1.6 to 1.8 times the measured one, though two of LaLuO₃ had a third too little. So a rise in κ that comes from adding either may not be real.", "atoms_in_the_cell": {"O": 68, "Si": 10, "Y": 4, "Zr": 21}, "density_g_per_cm3": 4.38, "youngs_modulus_gpa": 95.427, "mean_coordination": 5.429, "mean_bond_length_angstrom": 2.039, "formation_energy_ev_per_atom": -3.471, "static_dielectric_constant": 15.524, "refractive_index": 1.94, "tauc_gap_ev": 5.516, "bulk_modulus_gpa": 73.103, "shear_modulus_gpa": 37.205, "electronic_dielectric_constant": 3.658, "hse06_gap_between_levels_at_gamma_ev": 5.39, "failures": [], "structure_from_the_learned_potential": {"cubic_cell_side_angstrom": 11.139, "positions_angstrom": {"O": [[2.169, 5.304, 0.739], [5.205, 5.038, 0.415], [4.91, 10.957, 11.084], [6.503, 2.667, 0.63], [10.632, 2.124, 7.98], [2.811, 4.144, 9.633], [8.978, 2.558, 1.7], [0.328, 2.702, 0.252], [5.125, 3.631, 7.109], [5.29, 7.974, 6.305], [1.387, 7.28, 10.357], [2.447, 2.738, 2.432], [7.838, 4.753, 10.745], [1.198, 11.006, 6.225], [9.689, 10.119, 5.107], [0.831, 9.279, 0.792], [8.647, 0.319, 7.659], [5.908, 0.636, 2.292], [2.597, 8.984, 3.218], [6.868, 4.94, 5.766], [8.055, 2.752, 7.37], [3.599, 0.752, 3.985], [5.004, 8.733, 8.753], [2.698, 8.87, 5.723], [2.805, 6.275, 5.32], [11.107, 3.432, 3.091], [10.103, 1.699, 5.198], [9.007, 5.476, 7.51], [4.838, 1.053, 8.704], [6.652, 3.949, 3.378], [7.322, 9.748, 5.693], [10.195, 11.021, 1.674], [3.455, 2.005, 10.741], [8.471, 0.795, 3.47], [9.463, 5.258, 4.036], [1.015, 0.564, 3.52], [7.195, 10.167, 10.041], [2.871, 0.101, 1.382], [10.36, 4.761, 9.714], [3.568, 6.636, 8.046], [0.132, 6.532, 7.837], [8.696, 2.005, 9.817], [2.484, 1.849, 7.555], [9.146, 8.236, 6.967], [6.658, 1.747, 4.884], [5.242, 8.861, 1.641], [4.094, 7.45, 11.069], [0.323, 7.836, 5.515], [1.982, 8.891, 8.128], [7.409, 6.199, 1.989], [1.826, 2.578, 4.901], [8.574, 7.503, 4.694], [5.97, 3.535, 9.454], [5.065, 10.684, 6.6], [2.561, 10.797, 9.865], [0.534, 4.944, 5.712], [3.518, 6.617, 2.589], [5.11, 9.456, 4.259], [5.704, 6.851, 3.742], [0.722, 5.855, 3.073], [9.493, 8.408, 1.057], [6.824, 7.5, 11.08], [6.167, 6.324, 8.239], [11.094, 8.827, 3.056], [3.906, 4.042, 4.349], [9.938, 5.205, 1.344], [10.616, 10.057, 9.433], [9.306, 7.17, 9.601]], "Si": [[5.681, 9.531, 5.76], [10.018, 5.978, 8.738], [3.387, 0.409, 11.043], [10.586, 9.477, 1.651], [10.531, 4.909, 2.837], [5.032, 7.393, 7.857], [9.08, 1.813, 8.232], [6.352, 4.081, 10.968], [8.756, 8.882, 5.548], [2.308, 1.608, 3.613]], "Y": [[8.804, 9.364, 8.807], [6.49, 1.104, 10.071], [1.656, 7.392, 1.723], [3.182, 10.757, 7.558]], "Zr": [[5.374, 6.775, 1.597], [7.405, 5.859, 3.954], [6.985, 4.542, 7.752], [1.849, 7.349, 6.873], [3.865, 7.693, 4.294], [8.614, 6.739, 0.425], [2.143, 3.353, 0.497], [2.955, 6.119, 10.142], [0.712, 1.739, 6.442], [10.185, 6.282, 5.857], [7.132, 2.102, 2.614], [8.356, 0.759, 5.518], [5.612, 9.039, 10.671], [1.127, 9.294, 9.917], [1.067, 9.633, 4.584], [5.541, 3.432, 5.118], [1.974, 4.613, 4.304], [4.418, 10.571, 2.572], [9.658, 3.424, 11.069], [10.294, 1.452, 2.943], [3.938, 2.778, 8.576]]}}, "structure_relaxed_by_dft": {"cubic_cell_side_angstrom": 11.134, "positions_angstrom": {"O": [[2.157, 5.317, 0.737], [5.19, 5.029, 0.424], [4.889, 10.948, 11.081], [6.497, 2.664, 0.634], [10.624, 2.126, 7.983], [2.809, 4.159, 9.636], [8.967, 2.563, 1.711], [0.331, 2.696, 0.265], [5.125, 3.638, 7.11], [5.298, 7.977, 6.3], [1.354, 7.283, 10.356], [2.46, 2.748, 2.431], [7.829, 4.753, 10.736], [1.203, 11.007, 6.219], [9.724, 10.101, 5.1], [0.838, 9.297, 0.781], [8.638, 0.316, 7.654], [5.916, 0.603, 2.28], [2.604, 8.992, 3.212], [6.862, 4.933, 5.771], [8.048, 2.757, 7.372], [3.613, 0.765, 3.989], [4.995, 8.745, 8.745], [2.704, 8.871, 5.723], [2.81, 6.279, 5.319], [11.116, 3.43, 3.078], [10.11, 1.691, 5.181], [9.011, 5.469, 7.514], [4.836, 1.053, 8.7], [6.644, 3.934, 3.389], [7.341, 9.738, 5.669], [10.179, 11.025, 1.663], [3.449, 2.01, 10.724], [8.47, 0.777, 3.467], [9.455, 5.234, 4.04], [1.023, 0.568, 3.514], [7.176, 10.161, 10.042], [2.855, 0.121, 1.388], [10.358, 4.762, 9.726], [3.573, 6.638, 8.038], [0.143, 6.522, 7.838], [8.687, 1.998, 9.82], [2.487, 1.858, 7.551], [9.142, 8.226, 6.964], [6.663, 1.732, 4.88], [5.22, 8.847, 1.647], [4.09, 7.443, 11.05], [0.324, 7.827, 5.517], [1.98, 8.887, 8.122], [7.394, 6.174, 1.986], [1.829, 2.586, 4.895], [8.591, 7.489, 4.68], [5.959, 3.541, 9.452], [5.094, 10.691, 6.594], [2.545, 10.796, 9.857], [0.548, 4.943, 5.71], [3.508, 6.6, 2.595], [5.117, 9.452, 4.252], [5.699, 6.848, 3.747], [0.716, 5.863, 3.078], [9.494, 8.404, 1.046], [6.814, 7.498, 11.084], [6.186, 6.344, 8.242], [11.098, 8.828, 3.043], [3.918, 4.047, 4.347], [9.928, 5.206, 1.347], [10.581, 10.068, 9.428], [9.303, 7.172, 9.597]], "Si": [[5.697, 9.531, 5.75], [10.024, 5.979, 8.743], [3.37, 0.413, 11.035], [10.582, 9.482, 1.64], [10.528, 4.907, 2.838], [5.035, 7.397, 7.855], [9.072, 1.808, 8.232], [6.344, 4.078, 10.968], [8.776, 8.868, 5.534], [2.314, 1.615, 3.61]], "Y": [[8.774, 9.354, 8.806], [6.483, 1.092, 10.073], [1.645, 7.396, 1.721], [3.204, 10.748, 7.553]], "Zr": [[5.363, 6.762, 1.603], [7.396, 5.843, 3.956], [6.996, 4.549, 7.759], [1.848, 7.341, 6.868], [3.866, 7.696, 4.29], [8.605, 6.729, 0.424], [2.149, 3.363, 0.5], [2.925, 6.131, 10.128], [0.721, 1.749, 6.446], [10.178, 6.263, 5.851], [7.121, 2.086, 2.614], [8.356, 0.746, 5.507], [5.596, 9.032, 10.675], [1.103, 9.3, 9.899], [1.055, 9.631, 4.596], [5.539, 3.41, 5.13], [1.993, 4.62, 4.29], [4.399, 10.557, 2.57], [9.655, 3.411, 11.075], [10.297, 1.451, 2.945], [3.938, 2.785, 8.575]]}}, "run_times": ["melt and quench on the learned potential PET-MAD-S 1.6 (with VASP's single points, to correct its pressure), 6 runs (98 to 103 atoms): 6,586 to 7,654 s each on 4 vCPUs (AMD EPYC).", "r²SCAN+rVV10 relaxation in VASP, 6 runs (98 to 103 atoms): 299 to 1,229 s each on 16 vCPUs (AMD EPYC).", "r²SCAN response to a field in VASP, 4 runs (98 to 103 atoms): 1,284 to 2,010 s each on 16 vCPUs (AMD EPYC).", "r²SCAN+rVV10 force constants in VASP, 4 runs (98 to 103 atoms): 430 to 683 s each on 16 vCPUs (AMD EPYC, Intel Xeon).", "r²SCAN+rVV10 elastic constants in VASP, 6 runs (98 to 103 atoms): 656 to 1,154 s each on 16 vCPUs (AMD EPYC).", "HSE06 levels in VASP, 4 runs (98 to 103 atoms): 203 to 332 s each on 16 vCPUs (AMD EPYC, Intel Xeon).", "r²SCAN optical spectrum in VASP, 4 runs (98 to 103 atoms): 575 to 1,023 s each on 16 vCPUs (AMD EPYC)."]}